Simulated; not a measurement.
{"formula": "La2Mg6Ag", "space_group": "C2/m", "property": "relaxed structure and formation energy", "method": {"name": "r²SCAN", "program": "dft", "known_error": "On alloys and other crystals with few anions or none in our tests, it missed measured formation enthalpies by 0.05 eV per atom and volumes by 1.5% on average. Its competing phases and elements may have used any of our builds. Put on one zero, their energies agreed within 0.13 meV per atom in nine of ten, but about one magnetic run in fifty ended in another state."}, "notes": ["A learned potential took the relaxation's first steps, and DFT finished it. No distortion of lower symmetry was looked for, except any that an order of spins or orbitals brings, so the crystal may be unstable against one.", "The hull is built from a list of measured and predicted phases of these elements, in the same method. Most of those were relaxed by a learned potential and then loosely by DFT, which in a few left the potential's cell as it was.", "In our tests the cohesive energies of 22 transition metals missed by 0.4 eV per atom on average, and a compound carries its elements' errors in proportion.", "The states at the Fermi level are averaged over about 0.1 eV.", "A label such as Mg1 counts that element's sites, in the structure's order.", "The formation energy is relative to double hcp La, hcp Mg and fcc Ag.", "Our list of phases has no other structure of this formula, so none was compared."], "values": {"formation_energy_eV_per_atom": -0.127, "energy_above_hull_meV_per_atom": 55, "cohesive_energy_eV_per_atom": 2.46, "band_gap_eV": 0.0, "states_at_fermi_level_per_eV_per_atom": 0.49, "unenhanced_sommerfeld_coefficient_mJ_per_K2_per_mol_of_atoms": 1.16, "density_g_per_cm3": 3.77, "volume_Å3_per_atom": 25.99, "magnetic_order": "none", "dimensions_of_bonding": 3, "is_polar": false, "nearest_neighbours_Å": {"Mg–Ag": 2.7, "La–Mg": 3.37}, "neighbours": {"La": "12 Mg at 3.37 to 3.73 Å and 1 Ag at 3.58 Å", "Mg1": "1 Ag at 2.73 Å, 7 Mg at 3.07 to 3.47 Å and 4 La (1 at 3.42, 1 at 3.50 and 2 at 3.73 Å)", "Mg2": "1 Ag at 2.70 Å, 6 Mg at 3.05 to 3.45 Å and 4 La at 3.37 to 3.50 Å", "Ag": "6 Mg (4 at 2.70 and 2 at 2.73 Å) and 2 La at 3.58 Å"}, "lowest_mixture_of_other_formulas": [{"formula": "LaMg3", "space_group": "Fm-3m", "share_of_atoms": 0.444, "formation_energy_eV_per_atom": -0.152, "structure_is_from": "the Materials Project"}, {"formula": "LaMg4Ag", "space_group": "P-62m", "share_of_atoms": 0.333, "formation_energy_eV_per_atom": -0.183, "structure_is_by_analogy": true}, {"formula": "LaMg2Ag", "space_group": "Cmcm", "share_of_atoms": 0.222, "formation_energy_eV_per_atom": -0.238, "structure_is_from": "OQMD"}], "energy_above_that_mixture_meV_per_atom": 55}, "structure": {"cell": {"a": 11.347, "b": 7.264, "c": 5.749, "beta": 99.22}, "sites": [["La", "4i", 0.3147, 0, 0.2062], ["Mg", "4i", 0.1433, 0, 0.6605], ["Mg", "8j", 0.0825, 0.2902, 0.2723], ["Ag", "2a", 0, 0, 0]], "relaxed_in": "r²SCAN", "before_relaxation": {"source": "a calculated one from the Alexandria database", "space_group": "C2/m", "cell": {"a": 11.395, "b": 7.261, "c": 5.736, "beta": 98.77}, "sites": [["La", "4i", 0.3147, 0, 0.2045], ["Mg", "4i", 0.1473, 0, 0.6612], ["Mg", "8j", 0.0832, 0.2912, 0.2754], ["Ag", "2a", 0, 0, 0]]}}, "notes_on_the_results": {"notes": ["No lower state came from starting with parallel or opposed spins."]}, "run_times": {"relaxation_and_ground_state": ["The learned potential PET-MAD, first guess at the structure, which DFT may not use (9 atoms): 12 s on 4 vCPUs (AMD EPYC).", "r²SCAN single point, 3 runs (9 atoms): from 9 s (144 k-points, light settings) to 17 s (48 k-points, spin-polarised) on 4 vCPUs (AMD EPYC), summing to 38 s.", "r²SCAN single point, 9 runs: from 8 s (9 atoms, 144 k-points, spin-polarised, light settings) to 25 s (18 atoms, 72 k-points, spin-polarised, light settings) on 16 vCPUs (AMD EPYC), summing to 2.2 min.", "r²SCAN relaxation (9 atoms, 180 k-points, 5 steps): 10 s on 16 vCPUs (AMD EPYC).", "r²SCAN single point with band energies (9 atoms, 216 k-points, bands at 303 k-points): 13 s on 16 vCPUs (AMD EPYC).", "Together these used 45 vCPU-minutes."]}}